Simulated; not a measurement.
{"formula": "NaZnHP2O7", "space_group": "P-1", "property": "spin–orbit splittings at the band edges", "method": {"name": "r²SCAN with spin–orbit coupling", "program": "dft", "known_error": "In our tests on 11 semiconductors with no atom heavier than tellurium, r²SCAN's split-off energies were typically 5% under the measured ones (in Carrier and Wei, arXiv:cond-mat/0403409), while its gaps are usually too narrow, and its spin splittings have had only one test against measurement (Sakano et al., arXiv:1205.3005)."}, "notes": ["The bands, and so the gap, were made self-consistent with spin–orbit coupling, with no atom moved.", "The crystal has an inversion, which with time reversal keeps every level twofold, so no band's spins are split.", "Coordinates of k are in the reciprocal axes of the conventional cell.", "The remaining notes are on the crystal's structure and ground state.", "The gap in r²SCAN is typically 20 to 30% too narrow, by our tests."], "structure": {"cell": {"a": 6.483, "b": 6.523, "c": 6.687, "alpha": 66.48, "beta": 83.99, "gamma": 87.51}, "sites": [["Na", "2i", 0.159, 0.3118, 0.239], ["Zn", "2i", 0.3528, 0.7177, 0.3769], ["H", "2i", 0.2143, 0.5772, 0.7972], ["P", "2i", 0.1412, 0.2615, 0.7196], ["P", "2i", 0.3784, 0.8352, 0.8647], ["O", "2i", 0.0372, 0.7648, 0.3968], ["O", "2i", 0.0903, 0.3829, 0.8708], ["O", "2i", 0.2094, 0.0149, 0.8777], ["O", "2i", 0.2943, 0.7292, 0.7162], ["O", "2i", 0.3303, 0.3648, 0.554], ["O", "2i", 0.3823, 0.6626, 0.0948], ["O", "2i", 0.4207, 0.048, 0.2477]], "relaxed_in": "r²SCAN", "starting_structure": "a measured one from the Crystallography Open Database"}, "values": {"r²SCAN_gap_without_the_coupling_eV": 5.5, "r²SCAN_gap_with_the_coupling_eV": 5.5, "valence_top_at": "near k = (−0.44, 0.25, 0.43)", "conduction_bottom_at": "Γ", "valence_spin_splitting_meV": 0, "valence_spin_splitting_coefficient_α_eV_Å": 0, "conduction_spin_splitting_meV": 0, "conduction_spin_splitting_coefficient_α_eV_Å": 0}, "ground_state": {"method": "r²SCAN", "program": "dft", "energy_above_hull_meV_per_atom": 0, "magnetic_order": "none"}, "notes_on_the_results": {"notes": ["Without the coupling, neither edge is a threefold level that lies clear of the other bands, so no split-off energy is given."]}, "run_times": {"this_property": ["r²SCAN+SOC single point with band energies (24 atoms, 48 k-points, with a search for the band edges over many further k-points): 29 s on 16 vCPUs (AMD EPYC)."]}}